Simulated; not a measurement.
{"material": "amorphous Si₄₂Al₂₃Zr₂₃B₁₂ oxide", "nominal_atomic_percent": {"Al": 8.14, "B": 4.25, "O": 64.6, "Si": 14.87, "Zr": 8.14}, "how_its_cells_were_made": "The learned potential PET-MAD-S 1.6 cooled 6 melts of about 98 atoms (starting temperature 4000 to 4500 K) at 110 to 120 K/ps, with its pressure corrected to DFT's, to 45% of their starting temperature, and then to 300 K in a few ps. VASP, in r²SCAN+rVV10 without spin, then relaxed each glass's atoms and volume at 0 K. Springs kept the hot anions from pairing. So fast a quench leaves more disorder than a real glass has, and the composition may really crystallise or unmix.", "caution": "Some of these results are doubtful; see the notes after them.", "cells": 6, "density": {"method": "The volume that VASP's r²SCAN+rVV10 gave after the learned potential's quench.", "known_error": "It was 4% from the measured density (root mean square) in 45 oxide glasses and dense films.", "g_per_cm3": 3.01}, "thermal_conductivity": {"method": "Calculated by the harmonic theory of Allen and Feldman, in r²SCAN+rVV10 without spin, by our plane-wave PAW DFT code. That relaxed each cell's atoms again at its volume, to 0.003 eV/Å, and found its force constants by perturbation theory, at 500 eV and Γ. They were interpolated to 4×4×4 wavevectors, with the long-ranged forces of the Born charges. A mode's diffusivity sums its couplings to the others by the heat flux, and we gave that sum's delta function a Gaussian's standard deviation of 1.4 to 1.5 meV, which is four spacings of the lower half of the modes. The modes have Bose–Einstein statistics, and the structure is frozen at every temperature. Anharmonicity, the long free paths of sound waves, any electrons' heat and a film's interfaces are left out.", "known_error": "It usually reads low, and it failed its check on films. For about 55 bulk oxide glasses at room temperature, it gave a median 0.8 of the measured value, and 0.65 to 1.1 for eight in ten. About a quarter of those were measured as diffusivities, which we multiplied by our own heat capacities. For 19 oxide and nitride films the median was 0.8 too, but that range was 0.5 to 1.6, and it predicted the changes between one laboratory's films no better than assuming none. In–Zn and In–Ga–Zn oxides read 0.45 to 0.75, and no oxide of Hf or Zr could be checked. Other temperatures are nearly unchecked, and the cold values can be much lower still, as Si₃N₄'s was at 100 K.", "numerical_tests": "In tests on three to fourteen oxide cells each, other k-points, a higher cutoff or HSE06 moved the value at 300 K by under 2%. Twice the atoms moved Al₂O₃'s by 2%, and SiO₂'s by −1 ± 8%. VASP's force constants, with our own sum, agreed within 3% in two cells.", "at_300_k_w_per_m_k": 0.745, "its_standard_error_over_the_cells": 0.02, "by_cell_at_300_k_w_per_m_k": {"1": 0.74, "2": 0.814, "3": 0.725, "4": 0.749, "5": 0.673, "6": 0.768}, "thermal_diffusivity_at_300_k_mm2_per_s": 0.386, "by_temperature_w_per_m_k": {"100 K": 0.383, "150 K": 0.524, "200 K": 0.622, "250 K": 0.692, "300 K": 0.745, "400 K": 0.816, "500 K": 0.859, "600 K": 0.888}}, "minimum_thermal_conductivity": {"method": "Cahill and Pohl's formula, for comparison, with the speeds of sound from Voigt's averages of VASP's r²SCAN+rVV10 elastic constants. For those a learned potential proposed how the ions follow a strain.", "known_error": "For about 75 oxides and nitrides, the value at 300 K was a median 1.0 times the measured one, and 0.7 to 1.6 for eight in ten. Such cells' Young's moduli average about a fifth under the measured ones, so the speeds are probably a tenth low.", "longitudinal_and_transverse_speeds_km_per_s": [5.59, 3.21], "at_300_k_w_per_m_k": 1.0, "at_high_temperature_w_per_m_k": 1.2}, "thermodynamics": {"method": "Our harmonic sums over the same r²SCAN+rVV10 modes of our DFT code, at constant volume.", "known_error": "They weren't checked against measurements. They leave out anharmonicity, expansion, the glass transition and the configurational entropy.", "heat_capacity_j_per_g_k": {"100 K": 0.237, "150 K": 0.369, "200 K": 0.479, "250 K": 0.569, "300 K": 0.642, "400 K": 0.749, "500 K": 0.82, "600 K": 0.867}, "vibrational_entropy_at_300_k_j_per_k_and_mole_of_atoms": 15.3, "zero_point_energy_mev_per_atom": 95.1}, "vibrations": {"method": "Our sums over the same harmonic r²SCAN+rVV10 modes and Allen–Feldman diffusivities of our DFT code, with the cells pooled. A participation ratio is 1 where all atoms share a mode's energy equally.", "known_error": "They weren't checked against measurements. In four cells of various glasses, VASP's wavenumbers agreed within about 5 cm⁻¹ (root mean square). So small a cell describes the lowest band poorly, and overstates a localised mode's participation ratio.", "columns": ["per cent of the modes", "their mean diffusivity in mm²/s", "per cent of the conductivity at 300 K", "their mean participation ratio at Γ", "per cent of the infrared intensity at Γ, by the Born charges of every cell"], "by_wavenumber_per_cm": {"0 to 100": [6.1, 0.769, 18.8, 0.36, 0.3], "100 to 200": [13.8, 0.547, 29.5, 0.41, 1.6], "200 to 300": [13.9, 0.404, 20.4, 0.43, 3.7], "300 to 400": [12.4, 0.306, 12.4, 0.41, 7.1], "400 to 500": [10.8, 0.247, 7.5, 0.37, 9.2], "500 to 600": [8.3, 0.227, 4.5, 0.29, 8.5], "600 to 700": [7.2, 0.2, 2.8, 0.26, 8.0], "700 to 800": [6.1, 0.173, 1.6, 0.21, 7.9], "800 to 900": [4.9, 0.108, 0.6, 0.13, 8.2], "900 to 1000": [5.1, 0.163, 0.8, 0.14, 14.3], "1000 to 1100": [5.3, 0.181, 0.7, 0.13, 12.7], "1100 to 1200": [3.5, 0.19, 0.4, 0.08, 8.2], "1200 to 1300": [1.3, 0.097, 0.0, 0.04, 3.9], "1300 to 1400": [0.3, 0.039, 0.0, 0.02, 1.1], "1400 to 1500": [0.9, 0.11, 0.0, 0.03, 4.2], "1500 to 1600": [0.2, 0.035, 0.0, 0.02, 0.7], "2000 to 2100": [0.1, 0.021, 0.0, 0.02, 0.4]}}, "dielectric_response": {"method": "Perturbation theory in r²SCAN+rVV10 by our DFT code, on a shifted 2×2×2 mesh, with the ions' part from the harmonic modes at Γ. One soft mode can dominate that part in a cell, so these are medians over every cell.", "known_error": "These weren't themselves checked against measurements. In 356 oxide cells both constants were a median 2% above those of a method in VASP, whose static constant erred by about 25% against measured oxides. That one was 1.6 to 1.8 times too high for five of nine films with much La or Zr, and only 0.4 to 0.6 of the four highest measured constants, those of Nb₂O₅, SrTa₂O₆, LaLuO₃ and a bismuth borate.", "electronic_dielectric_constant": 2.7, "static_dielectric_constant": 7.16, "mean_born_charges_e": {"Al": 2.81, "B": 2.2, "O": -1.81, "Si": 3.29, "Zr": 4.43}}, "notes_on_the_results": {"caution": ["In these cells, as last relaxed in r²SCAN+rVV10 by our DFT code, boron has only two neighbours within 2 Å at 1 of 24 sites. The learned potential's fast quench often leaves such atoms, which a real glass needn't have. In r²SCAN+rVV10, cells with them typically have a harmonic mode at 1,800 to 2,100 cm⁻¹, which cells without them lack."]}, "run_times": ["r²SCAN+rVV10 relaxation, perturbation theory with a field and Allen–Feldman sums in our DFT code, 6 runs (96 to 99 atoms): 341 to 450 s each on 16 vCPUs (AMD EPYC)."]}